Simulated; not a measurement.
{"series": "Loss of Cp from MCpCl2 as a radical, in the gas", "what_changes": "the central atom, M", "about": "These values are gathered from the members' own records, and the series may have further members that aren't given here. A pair of members is compared in the methods that have both. The methods disagree on it if two put it in opposite orders, each by more than any stated margin, and it's otherwise too close to tell if one is within that margin. Signs are counted likewise. A percentage is null where the mean size is within the margin. Agreement between methods doesn't show that they're right.", "quantities": [{"quantity": "the reaction's enthalpy at 298 K, in kJ/mol", "methods_and_checks": ["Single points, in Gaussian bases, on PBE0-D3(BJ) structures, with shared vibrational and spin–orbit terms. CCSD(T) is in a triple-zeta basis, with MP2's correction to quadruple zeta. A member may never have been made. The check that follows covers only the members that are marked as within it. On 36 measured main-group bond enthalpies (nearly all to H, halogens or alkyls, and none of them to Ga or In), ωB97M-V is off by a mean of 10 kJ/mol (3.1%), and passes the marks that were set beforehand."], "members": [{"member": "BCpCl2", "ωB97M-V": 363.6, "PBE0-D3(BJ)": 346.9, "r²SCAN-D4": 326.8, "ωB97M(2)": 366.4, "CCSD(T)": 359.2}, {"member": "AlCpCl2", "ωB97M-V": 347.5, "PBE0-D3(BJ)": 331.5, "r²SCAN-D4": 319.6, "ωB97M(2)": 342.3, "CCSD(T)": 334.7}, {"member": "GaCpCl2", "ωB97M-V": 254.0, "PBE0-D3(BJ)": 254.0, "r²SCAN-D4": 246.0, "ωB97M(2)": 267.5, "CCSD(T)": 267.6}, {"member": "InCpCl2", "ωB97M-V": 215.8, "PBE0-D3(BJ)": 210.0, "r²SCAN-D4": 201.6, "ωB97M(2)": 225.9, "CCSD(T)": 221.0}], "agreement": {"margin": 4.0, "all methods": {"on_each_member's_sign": {"agree": 4, "disagree": 0}, "on_each_pair's_order": {"agree": 6, "disagree": 0}}, "PBE0-D3(BJ) against ωB97M-V": {"on_each_member's_sign": {"agree": 4, "disagree": 0}, "on_each_pair's_order": {"agree": 6, "disagree": 0}, "mean_difference": -9.63, "mean_absolute_difference_as_percent_of_the_mean_size": 3.3, "mean_absolute_difference_in_changes_between_members_as_percent_of_their_mean_size": 11.2}, "r²SCAN-D4 against ωB97M-V": {"on_each_member's_sign": {"agree": 4, "disagree": 0}, "on_each_pair's_order": {"agree": 6, "disagree": 0}, "mean_difference": -21.7, "mean_absolute_difference_as_percent_of_the_mean_size": 7.4, "mean_absolute_difference_in_changes_between_members_as_percent_of_their_mean_size": 18.6}, "ωB97M(2) against ωB97M-V": {"on_each_member's_sign": {"agree": 4, "disagree": 0}, "on_each_pair's_order": {"agree": 6, "disagree": 0}, "mean_difference": 5.3, "mean_absolute_difference_as_percent_of_the_mean_size": 2.7, "mean_absolute_difference_in_changes_between_members_as_percent_of_their_mean_size": 11.8}, "CCSD(T) against ωB97M-V": {"on_each_member's_sign": {"agree": 4, "disagree": 0}, "on_each_pair's_order": {"agree": 6, "disagree": 0}, "mean_difference": 0.4, "mean_absolute_difference_as_percent_of_the_mean_size": 3.0, "mean_absolute_difference_in_changes_between_members_as_percent_of_their_mean_size": 16.5}}}]}